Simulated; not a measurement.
{"formula": "ZrAuZn3", "space_group": "P2_1/m", "property": "relaxed structure and formation energy", "method": {"name": "r²SCAN", "program": "our DFT code", "known_error": "On alloys and other crystals with few anions or none in our tests, it missed measured formation enthalpies by 0.05 eV per atom and volumes by 1.5% on average. Its competing phases and elements may have used any of our builds. Put on one zero, their energies agreed within 0.13 meV per atom in nine of ten, but about one magnetic run in fifty ended in another state."}, "notes": ["The values with spin–orbit coupling rest on a further run, with no atom moved. All the others leave it out. In our tests on six compounds, our DFT code and VASP differed by 0.01 eV per atom on average in the coupling's effect on the formation energy.", "The hull is built from a list of measured and predicted phases of these elements, in the same method. Most of those were relaxed by a learned potential and then loosely by DFT, which in a few left the potential's cell as it was.", "In our tests the cohesive energies of 22 transition metals missed by 0.4 eV per atom on average, and a compound carries its elements' errors in proportion.", "The states at the Fermi level are averaged over about 0.1 eV.", "A label such as Zn1 counts that element's sites, in the structure's order.", "The formation energy is relative to ω-Zr (lower in r²SCAN than its usual form), fcc Au and hcp Zn.", "Our list of phases has no other structure of this formula, so none was compared."], "caution": "Some of these results are doubtful; see the notes after them.", "structure": {"cell": {"a": 7.005, "b": 4.147, "c": 5.887, "beta": 108.65}, "sites": [["Zr", "2e", 0.2017, 0.25, 0.1758], ["Au", "2e", 0.4472, 0.25, 0.8105], ["Zn", "2e", 0.0188, 0.25, 0.6419], ["Zn", "2e", 0.6318, 0.25, 0.4862], ["Zn", "2e", 0.7993, 0.25, 0.16]], "relaxed_in": "r²SCAN", "before_relaxation": {"source": "a calculated one from the Alexandria database", "space_group": "P2_1/m", "cell": {"a": 7.243, "b": 3.432, "c": 7.271, "beta": 105.17}, "sites": [["Zr", "2e", 0.1471, 0.25, 0.1519], ["Au", "2e", 0.4997, 0.25, 0.7493], ["Zn", "2e", 0.0764, 0.25, 0.6518], ["Zn", "2e", 0.7106, 0.25, 0.5019], ["Zn", "2e", 0.7142, 0.25, 0.106]]}}, "values": {"formation_energy_eV_per_atom": -0.324, "energy_above_hull_meV_per_atom": 36, "cohesive_energy_eV_per_atom": 3.03, "band_gap_eV": 0.0, "states_at_fermi_level_per_eV_per_atom": 0.32, "unenhanced_sommerfeld_coefficient_mJ_per_K2_per_mol_of_atoms": 0.76, "density_g_per_cm3": 9.93, "volume_Å3_per_atom": 16.21, "magnetic_order": "none", "formation_energy_with_spin_orbit_eV_per_atom": -0.335, "band_gap_with_spin_orbit_eV": 0.0, "states_at_fermi_level_with_spin_orbit_per_eV_per_atom": 0.32, "dimensions_of_bonding": 3, "is_polar": false, "nearest_neighbours_Å": {"Zn–Zn": 2.52, "Au–Zn": 2.63, "Zr–Zn": 2.79}, "neighbours": {"Zr": "10 Zn (9 at 2.79 to 2.99 and 1 at 3.38 Å), 4 Au (1 at 3.15, 2 at 3.20 and 1 at 3.58 Å) and 2 Zr at 3.58 Å", "Au": "7 Zn at 2.63 to 2.84 Å, 2 Au at 2.96 Å and 3 Zr (1 at 3.15 and 2 at 3.20 Å)", "Zn1": "6 Zn at 2.52 to 2.76 Å, 1 Au at 2.84 Å and 4 Zr (2 at 2.98, 1 at 2.99 and 1 at 3.38 Å)", "Zn2": "4 Zn (1 at 2.55, 1 at 2.57 and 2 at 2.82 Å), 3 Au (1 at 2.63 and 2 at 2.65 Å) and 3 Zr (2 at 2.85 and 1 at 2.98 Å)", "Zn3": "4 Zn (2 at 2.52, 1 at 2.55 and 1 at 2.76 Å), 3 Au (1 at 2.66 and 2 at 2.74 Å) and 3 Zr (1 at 2.79 and 2 at 2.86 Å)"}, "lowest_mixture_of_other_formulas": [{"formula": "ZrAuZn2", "space_group": "Cmcm", "share_of_atoms": 0.693, "formation_energy_eV_per_atom": -0.426, "structure_is_from": "Alexandria"}, {"formula": "Zr2AuZn16", "space_group": "R3m", "share_of_atoms": 0.253, "formation_energy_eV_per_atom": -0.216, "structure_is_from": "Alexandria"}, {"formula": "AuZn3", "space_group": "Pm-3n", "share_of_atoms": 0.053, "formation_energy_eV_per_atom": -0.18, "structure_is_from": "the Materials Project"}], "energy_above_that_mixture_meV_per_atom": 36}, "notes_on_the_results": {"notes": ["DFT reaches this structure both by itself and after a learned potential has taken the relaxation's first steps. No distortion of lower symmetry was looked for, except any that an order of spins or orbitals brings, so the crystal may be unstable against one.", "The crystal's relaxation moved far from the starting structure.", "No lower state came from starting with parallel or opposed spins."]}, "run_times": {"relaxation_and_ground_state": ["The learned potential PET-MAD, first guess at the structure, which DFT may not use (10 atoms): 20 s on 4 vCPUs (Intel Xeon).", "Our DFT code, r²SCAN single point, 5 runs (10 atoms): from 12 s (200 k-points, light settings) to 16 s (60 k-points, spin-polarised) on 4 vCPUs (AMD EPYC), summing to 67 s.", "Our DFT code, r²SCAN single point, 9 runs: from 7 s (10 atoms, 504 k-points) to 23 s (20 atoms, 120 k-points, spin-polarised, light settings) on 16 vCPUs (AMD EPYC), summing to 1.8 min.", "Our DFT code, r²SCAN relaxation, 3 runs (10 atoms): from 9 s (96 k-points, 3 steps) to 12 s (240 k-points, 6 steps) on 16 vCPUs, summing to 31 s.", "Our DFT code, r²SCAN single point with band energies (10 atoms, 294 k-points, bands at 388 k-points): 12 s on 16 vCPUs (AMD EPYC).", "Our DFT code, r²SCAN single point with density of states (10 atoms, 120 k-points, 960-point k-mesh for the density of states): 10 s on 16 vCPUs (AMD EPYC).", "Our DFT code, r²SCAN+SOC single point with density of states (10 atoms, 120 k-points, 960-point k-mesh for the density of states): 38 s on 16 vCPUs (AMD EPYC).", "Together these used 58 vCPU-minutes."]}}